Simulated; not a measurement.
{"material": "A free film of monoclinic (P2₁/c) Hf0.5Zr0.5O2 with (001) faces, 2 layers of cations thick, at its crystal's own lattice, bare", "series": ["A free film of monoclinic (P2₁/c) Hf0.5Zr0.5O2 with (001) faces, at its crystal's own lattice, bare. What changes is the thickness.", "A free film of a compound in the phase monoclinic (P2₁/c) with (001) faces, 2 layers of cations thick, at its crystal's own lattice, bare. What changes is the compound.", "A free film of monoclinic (P2₁/c) Hf0.5Zr0.5O2 with (001) faces, 2 layers of cations thick, bare. What changes is the strain.", "A free film of monoclinic (P2₁/c) Hf0.5Zr0.5O2 with (001) faces, 2 layers of cations thick, at its crystal's own lattice, with both faces ended alike. What changes is the ending.", "A free film of Hf0.5Zr0.5O2 with faces that come from the fluorite cube's {100}, 2 layers of cations thick, at its crystal's own lattice, bare. What changes is the phase and its face."], "method": "Plane-wave PAW DFT in VASP 6.6.1, with static nuclei and a 600 eV cutoff, on a neutral periodic film of Hf2Zr2O8 with 14 Å of vacuum and a dipole correction. It was cut from the crystal's r²SCAN+rVV10 structure (indexed on a cell of 5.109, 5.208 and 5.269 Å at 90.0°, 99.2° and 90.0°), with a face of 5.109 × 5.208 Å at 90.0°. Hf and Zr fill alternate planes, which cross the film. Energies are on a 2×2 k-mesh that is shifted off Γ. Levels are on a 2×2 one with Γ, which can miss a band's edge, and so are HSE06's energies, as differences from r²SCAN+rVV10's. One-shot HSE06 is HSE06's energy and levels on r²SCAN+rVV10's orbitals, without self-consistency. There is no vibrational energy, substrate or electrode. The learned potential PET-MAD, with an electrostatic term of ours, relaxed 324 arrangements of a face on 1 cut between the layers of cations, with the inside held, and then 20 whole films. It also relaxed 2 starts made from the forms that like films take at another thickness or strain, in a smaller cell or in a like compound, or from its own with Hf and Zr exchanged. With steps from PET-MAD, r²SCAN+rVV10 relaxed 5 structures, and this is the lowest that keeps the phase. The others ended +0.03, -1.51, -1.51 and -1.51 eV from it. One that only DFT keeps may have little or no barrier against leaving its phase. No larger cell was searched, and no other phase unless this film or a like one fell into it. Every atom was free, with no symmetry. The other functionals' values are single points on that structure and on its crystal's. By our own marks, a film keeps its phase if at most a twentieth of its middle layers' bonds break, as few are new, and as vectors they lie within 0.42 Å of the crystal's on average. A bond that moves by over 1.2 Å counts as broken.", "known_errors": ["r²SCAN+rVV10's bare surface energies, as means over Wulff shapes, against 17 measured on oxides, nearly all by calorimetry on powders: 28% off on average (our mark is 25%), and 7 are too large in size; the changes between them are 79% off (mark 50%), and 37 of 49 go the right way. This missed our marks. The measurements disagree too: monoclinic ZrO2 has 3.45 J/m² by its heat of solution (Radha et al., 2009), and 1.93 by that of adsorbing water (Drazin and Castro, 2015).", "r²SCAN+rVV10's shifts of the outer atoms, against 18 from diffraction on TiO2, Al2O3, MgO and ZnO: 64% off on average (our mark is 40%), and 12 are too large in size; 16 of 18 have the right sign. This missed our marks.", "The crystals' ionisation energies in HSE06, one-shot or self-consistent, against 9 from photoemission on oxides and GaN: 7% off on average (our mark is 10%), and 3 are too large in size; the changes between them are 71% off (mark 50%), and 24 of 27 go the right way. This missed our marks.", "A search with twice the effort, from another seed, found a lower form, by over 0.02 J/m², in 0 of 40 bare films that keep their phase. The largest gain was 0.00 J/m², or 0% of their mean surface energy.", "The records give the forms so found, but a film with no such start may have missed as much.", "In PBEsol, Quantum ESPRESSO's energies for each area differ from VASP's by 1.1% on average, in 82 of our bare films.", "On average over the 306 of our bare Hf0.5Zr0.5O2 films that had both, one-shot HSE06 differs from self-consistent HSE06 by 0.2% in the energy for each area, +0.05 eV (+0.6%) in the ionisation energy and +0.13 eV (+2.4%) in the gap."], "doubts": ["Some of these results are doubtful; see the notes after them."], "thickness_at_the_crystal's_density_nm": 0.52, "r²SCAN+rVV10_phase": "Of the 14 bonds that its middle has as cut, it has broken 0, and it has made 0 new. As vectors they lie 0.27 Å from the crystal's. The coordination there is 4.9. So it keeps its phase. It is only metastable, as another film that was found lies 1.51 eV a cell (377 meV per cation) lower in r²SCAN+rVV10, at the same lattice. Of the 14 bonds that that one's middle has as cut, it has broken 2, and it has made 0 new. As vectors they lie 0.63 Å from the crystal's. The coordination there is 4.8. So it has left its phase, as it was cut.", "energies": {"about": "The film's energy over that of its crystal, for the area of its two faces, so it's their mean.", "surface_energy_J_per_m2": {"r²SCAN+rVV10": 2.121, "r²SCAN": 1.897, "PBEsol": 1.81, "LDA": 2.072, "one-shot HSE06": 1.772, "HSE06": 1.769, "spread_as_percent_of_the_main_value": 17}, "the_compound's_usual_phase": "monoclinic (P2₁/c)", "the_film's_energy_over_that_phase's_crystal_meV_per_cation": {"r²SCAN+rVV10": 1761.4, "r²SCAN": 1575.5, "PBEsol": 1503.0, "LDA": 1720.7, "one-shot HSE06": 1471.0, "HSE06": 1468.8}, "its_own_crystal's_part_of_that_meV_per_cation": {"r²SCAN+rVV10": 0.4, "r²SCAN": 0.3, "PBEsol": 0.1, "LDA": 0.3, "one-shot HSE06": 0.1, "HSE06": 0.1}}, "r²SCAN+rVV10_stress": {"about": "The film's stress beyond its crystal's, as the mean of its two faces. It's positive where a face would shrink, and x is along the cell's first axis.", "surface_stress_N_per_m": {"xx": 2.28, "yy": 1.61, "xy": 1.57}}, "levels_eV": {"the_top's_vacuum_over_the_bottom's": {"r²SCAN+rVV10": -0.1, "r²SCAN": -0.1, "PBEsol": -0.12, "LDA": -0.12, "HSE06": -0.09}, "about_the_edges": "Against the vacuum beside each face. The film's own edges are its last filled and first empty levels, wherever in the film they lie. The crystal's edges are those of the bulk, placed by the mean potential at the middle layers' cations, so they leave out surface states and confinement.", "the_film's_own_edges": {"r²SCAN+rVV10": {"top": {"ionisation_energy": 7.13, "electron_affinity": 3.3}, "bottom": {"ionisation_energy": 7.22, "electron_affinity": 3.39}, "gap": 3.83}, "one-shot HSE06": {"top": {"ionisation_energy": 7.89, "electron_affinity": 2.89}, "bottom": {"ionisation_energy": 7.98, "electron_affinity": 2.98}, "gap": 5.0}, "HSE06": {"top": {"ionisation_energy": 7.85, "electron_affinity": 2.97}, "bottom": {"ionisation_energy": 7.93, "electron_affinity": 3.06}, "gap": 4.88}}, "the_crystal's_edges": {"r²SCAN+rVV10": {"top": {"ionisation_energy": 7.28, "electron_affinity": 2.96}, "bottom": {"ionisation_energy": 7.37, "electron_affinity": 3.05}, "gap": 4.32}, "one-shot HSE06": {"top": {"ionisation_energy": 8.03, "electron_affinity": 2.52}, "bottom": {"ionisation_energy": 8.12, "electron_affinity": 2.61}, "gap": 5.51}, "HSE06": {"top": {"ionisation_energy": 8.02, "electron_affinity": 2.61}, "bottom": {"ionisation_energy": 8.1, "electron_affinity": 2.69}, "gap": 5.41}}}, "r²SCAN+rVV10_structure": {"about": "Coordinations are Hoppe's effective ones, with their weighted bond lengths. An anion's charge is Bader's, with its hydrogens'. A face's anions are those down to 1.2 Å under its outer layer of cations.", "space_group_within_0.05_A": "P1", "its_cut_leaves_two_like_faces": true, "the_crystal": {"coordination": 6.7, "bond_A": 2.134, "bader_charge_e": 2.66, "anions": ["4 O on 3 cations at 2.09 Å, -1.31 e", "4 O on 4 cations at 2.20 Å, -1.36 e"]}, "layers_of_cations_from_the_top": {"coordination": [4.7, 5.0], "bond_A": [2.051, 2.067], "bader_charge_e": [2.57, 2.59]}, "spacings_between_them_A": [2.618], "their_changes_from_the_crystal's_percent": [0.7], "each_face's_anions_and_any_foreign_ones_inside": {"top": ["2 O on 2 cations at 2.01 Å, -1.23 e", "1 O on 3 cations at 2.15 Å, -1.34 e", "1 O on 4 cations at 2.21 Å, -1.35 e"], "bottom": ["2 O on 2 cations at 2.04 Å, -1.28 e", "1 O on 3 cations at 2.03 Å, -1.28 e", "1 O on 4 cations at 2.21 Å, -1.34 e"]}, "cell_A": [[5.109, 0.0, 0.0], [0.0, 5.208, 0.0], [0.0, 0.0, 18.8]], "fractional_positions": {"O": "0.7028 0.6462 0.6271; 0.4892 0.1160 0.6077; 0.1605 0.6745 0.5454; 0.8055 0.2473 0.5090; 0.7111 0.7589 0.4832; 0.3199 0.2974 0.4632; 0.2630 0.8106 0.3947; 0.8019 0.3054 0.3729", "Zr": "0.8639 0.9246 0.5773; 0.0275 0.5374 0.4369", "Hf": "0.4913 0.4422 0.5601; 0.5661 0.0582 0.4220"}}, "notes_on_the_results": {"doubts": ["Any faces with which it leaves its phase are passed over, so its faces needn't be those that it has at other thicknesses.", "No barrier towards the lower film was calculated, so this one may only rest on a shoulder on the way there."]}, "run_times": ["a crystal's r²SCAN+rVV10 relaxation in VASP, with steps from PET-MAD, 6 runs (12 to 24 atoms): 246 to 776 s each on 16 vCPUs (AMD EPYC, Intel Xeon).", "a search of the faces with the learned potential PET-MAD, 2 runs (12 atoms): 91 to 210 s each on 16 vCPUs (Intel Xeon).", "a film's r²SCAN+rVV10 relaxation in VASP, with steps from PET-MAD, 5 runs (12 atoms): 172 to 770 s each on 8 vCPUs (AMD EPYC).", "relaxations with the learned potential PET-MAD (12 atoms): 35 s on 8 vCPUs (AMD EPYC).", "a film's single points in VASP, in r²SCAN+rVV10, r²SCAN, PBEsol and the LDA, with Bader's charges by critic2 (12 atoms): 183 s on 8 vCPUs (Intel Xeon).", "a film's one-shot HSE06 single point in VASP, after one in r²SCAN+rVV10 (12 atoms): 96 s on 16 vCPUs (AMD EPYC).", "a film's HSE06 single point in VASP, after one in r²SCAN+rVV10 (12 atoms): 275 s on 16 vCPUs (Intel Xeon).", "a crystal's single points in VASP, in r²SCAN+rVV10, r²SCAN, PBEsol and the LDA, with Bader's charges by critic2 (12 atoms): 230 s on 8 vCPUs (AMD EPYC).", "a crystal's one-shot HSE06 single point in VASP, after one in r²SCAN+rVV10, 3 runs (12 atoms): 151 to 210 s each on 8 vCPUs (AMD EPYC).", "a crystal's HSE06 single point in VASP, after one in r²SCAN+rVV10 (12 atoms): 619 s on 16 vCPUs (Intel Xeon).", "a crystal's single points in VASP, in r²SCAN+rVV10, r²SCAN, PBEsol and the LDA, with Bader's charges by critic2, 2 runs (12 atoms): 261 to 322 s each on 16 vCPUs (AMD EPYC).", "a crystal's HSE06 single point in VASP, after one in r²SCAN+rVV10, 2 runs (12 atoms): 861 to 929 s each on 32 vCPUs (AMD EPYC)."]}